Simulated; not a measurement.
{"formula": "CrTi(PO4)2", "space_group": "P1", "property": "refractive index and optical absorption", "method": {"name": "r²SCAN+U by independent particles, moved to HSE06's gap, without excitons, local fields, phonons or spin–orbit coupling", "program": "dft", "known_error": "We have no test on magnets, and in our tests on 54 other crystals with direct gaps over 1.2 eV, it missed the refractive index measured below the gap by 3% on average."}, "notes": ["HSE06 can hold up moments and open a false gap in a compound that is really a metal, as many with one d electron or a mixed valence are.", "The onsets share the error of HSE06's gap. In our tests on 44 magnetic insulators of 3d metals, HSE06 missed the measured gap, mostly an edge of absorption, by 0.7 eV on average, and was usually too wide.", "The remaining notes are on the crystal's structure and ground state.", "In our tests on oxides, the gap in r²SCAN with a U missed measured ones by 0.5 eV on average, and was about as often too wide as too narrow.", "r²SCAN+U can choose the wrong magnetic order, or give one to a crystal that really has none."], "caution": "Some of these results are doubtful; see the notes after them.", "structure": {"cell": {"a": 8.447, "b": 8.545, "c": 8.586, "alpha": 60.31, "beta": 61.48, "gamma": 59.45}, "sites": [["Cr", "1a", 0, 0, 0], ["Cr", "1a", 0.0794, 0.6383, 0.6393], ["Cr", "1a", 0.5037, 0.4946, 0.5021], ["Ti", "1a", 0.4381, 0.854, 0.8525], ["Ti", "1a", 0.5611, 0.1437, 0.1471], ["Ti", "1a", 0.9253, 0.3593, 0.3576], ["P", "1a", 0.2362, 0.2486, 0.9608], ["P", "1a", 0.2449, 0.5474, 0.2505], ["P", "1a", 0.2574, 0.9469, 0.5382], ["P", "1a", 0.7453, 0.0416, 0.4625], ["P", "1a", 0.756, 0.453, 0.7541], ["P", "1a", 0.7671, 0.7544, 0.0279], ["O", "1a", 0.0703, 0.1052, 0.5073], ["O", "1a", 0.0588, 0.3031, 0.1176], ["O", "1a", 0.0607, 0.5164, 0.3121], ["O", "1a", 0.2334, 0.7429, 0.0866], ["O", "1a", 0.227, 0.0848, 0.9353], ["O", "1a", 0.2578, 0.9223, 0.7277], ["O", "1a", 0.2587, 0.4086, 0.7708], ["O", "1a", 0.2821, 0.7497, 0.5494], ["O", "1a", 0.2768, 0.5485, 0.4125], ["O", "1a", 0.4314, 0.9964, 0.3759], ["O", "1a", 0.4207, 0.1783, 1.0094], ["O", "1a", 0.4209, 0.3847, 0.1812], ["O", "1a", 0.5763, 0.6107, 0.8277], ["O", "1a", 0.5807, 0.828, 0.9812], ["O", "1a", 0.5698, 0.9923, 0.621], ["O", "1a", 0.7236, 0.45, 0.5934], ["O", "1a", 0.7191, 0.2376, 0.4554], ["O", "1a", 0.7448, 0.5934, 0.2172], ["O", "1a", 0.7428, 0.0717, 0.2714], ["O", "1a", 0.7755, 0.9161, 0.0576], ["O", "1a", 0.7689, 0.2562, 0.9166], ["O", "1a", 0.9375, 0.4876, 0.6937], ["O", "1a", 0.9436, 0.703, 0.8688], ["O", "1a", 0.9323, 0.8821, 0.4905]], "relaxed_in": "r²SCAN+U (U = 1 eV on Cr and 1.4 eV on Ti)", "starting_structure": "a calculated one from the Materials Project"}, "values": {"refractive_index_at_long_wavelengths": 1.88, "electronic_permittivity": 3.53, "refractive_index_at_589_nm": 1.79, "refractive_index_at_589_nm_by_polarisation": {"nearly perpendicular to the bc plane": 1.75, "at 19° from b": 1.79, "at 13° from c": 1.83}, "birefringence_at_long_wavelengths": 0.162, "birefringence_at_589_nm": 0.087, "abbe_number": null, "onset_of_direct_absorption_at_1_per_μm_eV": 1.63, "onset_above_band_gap_eV": 0.01, "onset_of_direct_absorption_at_10_per_μm_eV": 1.63, "direct_absorption_at_589_nm_per_μm": 0.79, "efficiency_of_an_ideal_solar_cell_0.5_μm_thick_by_direct_absorption_percent": 21.6}, "ground_state": {"method": "r²SCAN+U", "program": "dft", "energy_above_hull_meV_per_atom": 33, "magnetic_order": "antiferromagnetic", "kind_of_order_is_decided_in_this_method": false}, "notes_on_the_results": {"notes": ["Every transition is moved up by 0.82 eV, which makes the least direct gap 1.63 eV, as in HSE06. That is also its band gap.", "The transition across r²SCAN+U's least direct gap is weak: its Kane energy 2|p|²/m is 0.05 eV, as a mean over polarisations. No transition at that point up to 3.0 eV higher has a mean Kane energy of 1 eV. But absorption is strong just above that gap, so the transition across the least direct gap doesn't describe the edge.", "Some polarisation reaches 1 per μm at 1.63 eV, and at 1.77 eV all of them do, a spread of 0.14 eV. The first polarisation lies perpendicular to the bc plane and the last at 35° from c, 64° apart. In between, the strongest absorption falls back to 1.4 per μm, at 1.74 eV.", "Up to 9 eV, the mean ε₂, smoothed by 0.1 eV, has 5 peaks, of which the lowest in energy and the most prominent are 0.30 at 2.4 eV, 2.3 at 5.0 eV, 2.4 at 6.9 eV and 2.2 at 8.5 eV.", "Light of 589 nm lies above the direct gap, so the index there is the real part of a complex one, which we haven't tested and which can change fast with the wavelength. The mean index rises by 0.0170 from 656 to 486 nm, for an Abbe number of 46.7, which doesn't count, since the crystal absorbs at or near those wavelengths.", "Sunlight (AM1.5G) offers 24.7 mA/cm² above the band gap of 1.63 eV, of which a film 500 nm thick on a mirror, with no reflection at its front, absorbs 17.8. With only the radiative loss of a perfect absorber with that gap, a film's efficiency would be 21.6%. That is as uncertain as the absorption near the edge.", "The shift exceeds the gap that it corrects, so the strength of the absorption near the edge is uncertain. Where that absorption is strong, the index is uncertain too, even at long wavelengths. In a magnet one shift for all transitions is crude, and those within an ion's own shell, which colour many such crystals, are missing.", "The remaining notes are on the crystal's structure and ground state.", "The magnetic order is undecided, since the lowest states are too close to rank with confidence."]}, "run_times": {"this_property": ["HSE06 single point with band energies (72 atoms, 8 k-points, bands at 4 k-points, spin-polarised): 2.8 min on 32 vCPUs (AMD EPYC).", "r²SCAN+U single point with independent-particle optics (72 atoms, 72 k-points, 36-point k-mesh for the optics, 509 bands, k·p interpolation between the k-points, spin-polarised): 10 min on 16 vCPUs (AMD EPYC).", "r²SCAN+U single point with independent-particle optics (72 atoms, 72 k-points, 1 k-point for the optics, 149 empty bands, spin-polarised): 20 min on 16 vCPUs (AMD EPYC).", "Together these used 9.5 vCPU-hours."]}}